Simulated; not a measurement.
{"material": "amorphous C₆₂N₁₆Si₁₄H₈ at 2.370 g/cm³", "family": "covalent amorphous films", "design": {"base": "C", "second": "N", "second_percent": 16, "third": "Si", "third_percent": 14, "fourth": "H", "fourth_percent": 8, "packing": 76}, "nominal_atomic_percent": {"C": 62.0, "H": 8.0, "N": 16.0, "Si": 14.0}, "method": "One cell of this glass, which learned potentials quenched from the melt and DFT then relaxed. One cell's values scatter about the glass's. Springs hindered gas molecules from forming while it was hot, and where there is Si they also hinder any O from bonding to C or H. The density is an input. So fast a quench leaves far more dangling bonds than a real film has, and the composition may really crystallise or unmix. VASP then calculated the cells in r²SCAN+rVV10 at one k-point, without spin. A cell counts as relaxed if no force is over 0.15 eV/Å. A learned potential proposes how the ions follow a strain or a field, and directions in which it slides are pinned. That can leave one cell's modulus a fifth too high. The moduli are Voigt's averages, an upper bound. Neighbours are counted within 0.4 Å of the sum of their covalent radii but not across four-membered rings, and their means are over the atoms other than hydrogen. The mean bond length averages each kind of bond's median, and leaves out bonds to hydrogen. The formation energy is from the elements' crystals and molecules, whose runs had their own cutoff and k-meshes, with no correction. The electrons' responses are plain r²SCAN's. The spectrum is of independent electrons on a finer mesh, with the empty bands raised by HSE06's shift. The index is at 633 nm, from ε∞ in a finite field, with that spectrum's dispersion. A defect's absorption can pull a cell's index below √ε∞.", "check_against_measurements": {"summary": "Against measurements on deposited films, at their measured densities, this method's mean error, and its root-mean-square error in a change, were: Young's modulus 15% high and 31% (9 cases, and 4 with no value); index 31% high and 76% (10 cases, and 7 with no value); dielectric constant κ 4% low and 23% (13 cases, and 1 with no value). Over amorphous materials of all sorts, they were 1% high and 2% for 50 bond lengths, and 1% high and 13% for 53 coordination numbers. The index did no better than predicting no change. No formation energy or thermal conductivity was compared.", "properties": {"Young's modulus": {"bar": "missed, with an error in a change of 31%, against a bar of 22% and 143% for predicting no change", "least_change_taken_as_resolved": "37%"}, "dielectric constant κ": {"bar": "missed, with an error in a change of 23%, against a bar of 15% and 40% for predicting no change", "least_change_taken_as_resolved": "27%"}, "mean bond length": {"bar": "missed, with an error in a change of 2.7% among films, against a bar of 2% and 22% for predicting no change", "least_change_taken_as_resolved": "4%"}, "mean coordination number": {"bar": "missed, with an error in a change of 13% (15% among films), against a bar of 10% and 69% for predicting no change", "least_change_taken_as_resolved": "17%"}}, "failed": {"refractive index": "an error in a change of 76%, against a bar of 3.5% and 18% for predicting no change"}}, "atoms_in_the_cell": {"C": 66, "H": 9, "N": 17, "Si": 15}, "density_g_per_cm3": 2.37, "youngs_modulus_gpa": 219.16, "mean_coordination": 3.173, "mean_bond_length_angstrom": 1.579, "formation_energy_ev_per_atom": 0.154, "pressure_gpa": -2.688, "bulk_modulus_gpa": 149.008, "shear_modulus_gpa": 87.324, "hse06_gap_between_levels_at_gamma_ev": 0.703, "failures": ["It gave no response to a field. Its ε∞ was very uneven or far too large, as a level in the gap can make it, and is left out."], "structure_from_the_learned_potential": {"cubic_cell_side_angstrom": 10.079, "positions_angstrom": {"C": [[4.55, 4.412, 2.525], [5.034, 5.635, 3.087], [2.28, 3.655, 1.355], [4.678, 0.854, 3.201], [7.118, 4.569, 3.898], [5.24, 0.917, 4.522], [3.264, 4.487, 1.791], [4.767, 4.59, 8.31], [4.915, 1.892, 2.223], [7.969, 2.918, 9.574], [8.064, 7.897, 9.604], [8.104, 0.424, 9.669], [9.234, 4.88, 7.214], [1.729, 0.424, 9.814], [8.345, 4.647, 6.107], [5.395, 3.274, 2.626], [9.036, 1.84, 6.458], [4.905, 6.958, 5.406], [1.514, 1.563, 2.656], [7.337, 7.215, 5.838], [8.349, 4.647, 4.766], [6.723, 3.449, 3.122], [9.043, 1.751, 5.093], [1.744, 0.185, 8.42], [8.344, 9.203, 0.254], [6.211, 5.673, 3.934], [5.832, 5.592, 8.637], [8.807, 9.151, 6.221], [4.606, 1.676, 0.863], [1.903, 2.24, 1.552], [6.255, 6.666, 4.966], [0.026, 5.735, 8.118], [7.679, 2.99, 8.196], [0.919, 0.639, 7.405], [7.937, 1.573, 1.779], [4.144, 6.819, 3.145], [4.639, 3.496, 9.082], [3.801, 7.096, 4.454], [8.296, 0.286, 2.285], [0.168, 1.823, 7.398], [7.774, 1.659, 7.353], [8.093, 0.407, 8.244], [7.863, 8.016, 8.116], [6.991, 5.643, 7.905], [8.288, 9.258, 7.547], [7.414, 6.983, 7.288], [6.505, 1.357, 5.039], [5.082, 9.916, 7.916], [0.473, 2.895, 8.312], [1.592, 1.715, 0.197], [7.745, 4.394, 7.468], [6.552, 1.285, 6.46], [4.67, 2.59, 9.94], [1.4, 4.065, 0.211], [7.987, 1.678, 0.304], [8.671, 8.132, 2.723], [7.782, 1.426, 4.242], [8.114, 0.088, 3.627], [0.381, 4.258, 7.692], [1.196, 2.829, 9.494], [4.453, 0.423, 5.687], [8.153, 8.275, 5.319], [7.577, 2.28, 2.954], [8.278, 8.768, 3.922], [5.365, 0.648, 6.876], [8.546, 9.164, 1.63]], "H": [[3.137, 5.495, 1.398], [1.788, 4.919, 9.735], [3.498, 0.949, 5.798], [2.703, 2.989, 6.859], [9.071, 3.245, 2.68], [4.286, 0.668, 0.606], [2.315, 9.391, 8.126], [7.893, 4.894, 9.804], [4.178, 9.446, 5.578]], "N": [[4.644, 9.061, 8.598], [1.049, 3.493, 4.87], [1.37, 7.932, 6.326], [0.817, 6.27, 3.928], [9.97, 6.242, 1.153], [2.866, 6.657, 8.466], [3.281, 8.135, 0.618], [1.275, 8.583, 2.19], [4.686, 6.984, 6.687], [5.438, 6.624, 9.507], [0.783, 7.982, 9.326], [2.498, 5.429, 6.111], [9.797, 3.964, 2.577], [8.33, 4.102, 0.19], [3.729, 9.819, 2.901], [5.829, 8.442, 1.545], [1.271, 0.158, 4.664]], "Si": [[9.65, 6.848, 9.674], [2.026, 6.793, 5.133], [1.71, 8.788, 0.496], [0.586, 9.493, 6.044], [0.171, 7.239, 2.58], [0.04, 4.672, 4.065], [9.824, 4.545, 1.022], [4.245, 8.353, 2.046], [1.7, 3.941, 6.36], [4.006, 7.586, 9.298], [1.318, 7.135, 7.898], [1.957, 9.934, 3.094], [3.719, 5.757, 7.279], [0.721, 1.848, 4.29], [6.496, 7.527, 0.424]]}}, "structure_relaxed_by_dft": {"cubic_cell_side_angstrom": 10.079, "positions_angstrom": {"C": [[4.595, 4.393, 2.459], [5.047, 5.619, 3.069], [2.279, 3.659, 1.344], [4.677, 0.857, 3.167], [7.111, 4.555, 3.898], [5.243, 0.942, 4.526], [3.296, 4.475, 1.753], [4.785, 4.577, 8.3], [4.945, 1.862, 2.196], [7.982, 2.909, 9.587], [8.034, 7.911, 9.599], [8.14, 0.425, 9.673], [9.234, 4.878, 7.201], [1.695, 0.409, 9.818], [8.363, 4.636, 6.092], [5.44, 3.255, 2.575], [9.042, 1.836, 6.454], [4.924, 6.941, 5.447], [1.522, 1.559, 2.642], [7.341, 7.191, 5.843], [8.347, 4.673, 4.752], [6.748, 3.438, 3.108], [9.039, 1.765, 5.094], [1.737, 0.185, 8.437], [8.353, 9.19, 0.262], [6.193, 5.646, 3.956], [5.846, 5.577, 8.643], [8.824, 9.118, 6.237], [4.554, 1.659, 0.831], [1.905, 2.252, 1.536], [6.236, 6.614, 5.017], [0.014, 5.745, 8.109], [7.703, 2.982, 8.199], [0.928, 0.675, 7.405], [7.947, 1.557, 1.782], [4.123, 6.759, 3.14], [4.674, 3.467, 9.039], [3.864, 7.107, 4.459], [8.318, 0.272, 2.294], [0.159, 1.832, 7.392], [7.783, 1.656, 7.364], [8.097, 0.402, 8.267], [7.823, 8.015, 8.108], [6.992, 5.623, 7.893], [8.279, 9.245, 7.542], [7.414, 6.958, 7.295], [6.509, 1.343, 5.023], [5.08, 9.991, 7.962], [0.45, 2.924, 8.299], [1.574, 1.728, 0.192], [7.76, 4.375, 7.464], [6.562, 1.294, 6.467], [4.695, 2.544, 9.899], [1.383, 4.074, 0.212], [8.012, 1.68, 0.32], [8.644, 8.095, 2.725], [7.793, 1.415, 4.242], [8.129, 0.069, 3.636], [0.379, 4.266, 7.696], [1.174, 2.836, 9.5], [4.454, 0.473, 5.708], [8.188, 8.218, 5.331], [7.618, 2.278, 2.959], [8.307, 8.749, 3.937], [5.38, 0.693, 6.883], [8.563, 9.134, 1.635]], "H": [[3.176, 5.481, 1.343], [1.771, 4.911, 9.713], [3.511, 1.023, 5.831], [2.732, 3.011, 6.883], [9.049, 3.25, 2.711], [4.028, 0.729, 0.616], [2.288, 9.378, 8.13], [7.831, 4.892, 9.862], [4.175, 9.491, 5.616]], "N": [[4.631, 9.111, 8.598], [1.054, 3.495, 4.89], [1.383, 7.948, 6.33], [0.829, 6.286, 3.935], [9.943, 6.242, 1.153], [2.844, 6.615, 8.485], [3.282, 8.15, 0.579], [1.278, 8.559, 2.202], [4.625, 7.118, 6.743], [5.439, 6.638, 9.492], [0.768, 7.977, 9.329], [2.521, 5.458, 6.086], [9.824, 3.935, 2.59], [8.314, 4.102, 0.211], [3.727, 9.817, 2.881], [5.807, 8.417, 1.581], [1.266, 0.173, 4.669]], "Si": [[9.622, 6.844, 9.668], [2.078, 6.844, 5.109], [1.698, 8.753, 0.509], [0.582, 9.485, 6.044], [0.159, 7.223, 2.585], [0.046, 4.694, 4.07], [9.805, 4.543, 1.038], [4.203, 8.306, 2.046], [1.747, 3.978, 6.35], [4.001, 7.574, 9.26], [1.317, 7.13, 7.89], [1.955, 9.93, 3.091], [3.742, 5.809, 7.256], [0.721, 1.863, 4.281], [6.486, 7.515, 0.445]]}}, "run_times": ["melt and quenches on learned NEPs in LAMMPS, and an anneal on PET-MAD-S 1.6, 6 runs (103 to 108 atoms): 2,994 to 4,985 s each on 4 vCPUs (AMD EPYC, Intel Xeon).", "r²SCAN+rVV10 relaxation in VASP, 5 runs (103 to 108 atoms): 191 to 1,094 s each on 16 vCPUs (AMD EPYC, Intel Xeon).", "r²SCAN response to a field in VASP, 2 runs (107 to 108 atoms): 2,849 to 2,909 s each on 16 vCPUs (AMD EPYC).", "a step, with no result, 2 runs: 6,232 to 10,564 s each on 16 vCPUs (AMD EPYC).", "r²SCAN+rVV10 force constants in VASP, 2 runs (107 to 108 atoms): 541 to 682 s each on 16 vCPUs (AMD EPYC).", "r²SCAN+rVV10 elastic constants in VASP, 4 runs (103 to 108 atoms): 604 to 955 s each on 16 vCPUs (AMD EPYC, Intel Xeon).", "HSE06 levels in VASP, 3 runs (107 to 108 atoms): 88 to 129 s each on 16 vCPUs (AMD EPYC).", "r²SCAN optical spectrum in VASP, 3 runs (107 to 108 atoms): 264 to 536 s each on 16 vCPUs (AMD EPYC, Intel Xeon).", "r²SCAN response to a field in VASP, with no result: 40 s on 16 vCPUs (Intel Xeon).", "r²SCAN+rVV10 elastic constants in VASP, with no result: 280 s on 16 vCPUs (AMD EPYC)."]}